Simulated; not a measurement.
{"property": "core-level binding energies and their shifts (XPS)", "surface": "bare Rh(111)", "species": "Hhfac (hexafluoroacetylacetone (enol)), adsorbed whole. 3 of its C are each bonded to 1 Rh of the surface; 2 of its O are each bonded to 1 Rh of the surface.", "structure_from": "r²SCAN+rVV10 in our DFT code relaxed it, after a search with a learned potential. It's the lowest structure found in which the adsorbate stays whole, and its reactions, which may lead lower, weren't searched for. In that functional it lies at -2.51 eV from the clean slab and the free adsorbate.", "series": ["Core levels after adsorption of the β-diketones on bare Rh(111), changing the end groups", "Core levels after adsorption of Hhfac on the close-packed faces of bare metals, changing the metal"], "slab": "The slab was cut from the bulk crystal, with 4 atomic layers. The lowest 2 are held at the bulk's places. Here its cell has 64 Rh, 2 O, 5 C, 6 F and 2 H in all, on 0.99 nm², which makes 1.01 of the added species per nm².", "definition": "A binding energy is the energy that takes one electron out of that atom's core shell, with the other electrons relaxed and the nuclei held, as in the main line of an X-ray photoelectron spectrum (XPS). It counts from the Fermi level. For a shift from a gas, the clean face's work function is added. A shift is this line less the other, so that a positive one is a higher binding energy. Its initial-state part is the change in the depth of the shell's Kohn–Sham level without a hole, and its final-state part is the rest, which is negative where the hole is better screened. Satellites, multiplets and vibrations are left out.", "method": "Plane-wave PAW DFT in VASP 6.6.1, in r²SCAN, RPBE and PBEsol, all on that one structure, with a cutoff of 450 eV, real-space projectors, Gaussian smearing of 0.15 eV, a Γ-centred 3×3 mesh, and the Coulomb kernel cut off across the vacuum. The PAW files are Rh, O, C, F and H. Each energy is the difference of two self-consistent total energies, with and without the hole (ΔSCF). The hole is spherical and has no spin, and the rest of the core is frozen. The runs have no spin. The electron goes to the Fermi level. Our own classical correction, for a charge and its mirror image with the calculated dipole, takes out the repulsion of the hole's periodic images. Charges are Bader's, from critic2, and count the hole's own. They're only a rough guide to a shift, since a hole makes its atom's basin swell, and the border between two atoms of one element moves easily. So a species' gain of Bader electrons overstates what the hole draws from the slab, most of all where its atom is bonded to the surface. A bond here is a distance within about 0.4 Å of the sum of two covalent radii.", "scale": "The calculation gives only differences, so each functional is made to match one measured line of each element, which no shift depends on: O 1s at 539.9 eV in H2O gas (as given by Ozaki et al., 2016); C 1s at 290.84 eV in CH4 gas (as given by Wang and Chong, 2025); F 1s at 694.31 eV in HF gas (as given by Beach, 1985); Rh 3d5/2 at 307.2 eV from the Fermi level in rhodium (as given by the X-Ray Data Booklet).", "known_errors": "Our lab check was on faces of metals, clean and with atoms or small molecules. r²SCAN missed 19 measured shifts of the substrate's own top atoms by 0.07 eV on average, or 20% of their mean size (RPBE by 0.06 eV and PBEsol by 0.06 eV), and by 0.1 at most, and had the right sign in 15 of the 15 of 0.2 eV or more. It missed 34 binding energies by 0.20 eV on average, or 0.05% (RPBE by 0.26 eV and PBEsol by 0.27 eV), and by 0.7 at most. In a change of those from one species or surface to another it missed by 0.29 eV, or 23% of the changes' mean size. That met our own marks. It had no case like this one, with such a species on this sort of substrate, so these values' errors may be larger. On the molecules by which we chose the PAW files, r²SCAN's shifts differed on average from those of all-electron PySCF, whose whole core relaxes, by 0.03 eV for O (2%; 8 molecules; 0.05 eV in the final-state part alone), 0.05 eV for C (1%; 10 molecules; 0.03 eV in the final-state part alone) and 0.03 eV for F (3%; 8 molecules; 0.01 eV in the final-state part alone). No all-electron calculation has tested the frozen core of Rh. In tests on Al, Cu or Ru, a line moved by 0.02 eV on average and 0.07 at most with the holes twice as far apart, at the same coverage (6 holes, in PBEsol); by 0.01 eV on average and 0.02 at most with a finer k-mesh (6 holes, in PBEsol); by 0.04 eV on average and 0.14 at most with a cutoff of 600 eV and exact projectors (6 holes, in r²SCAN). At the top of a tall species the holes' distance moved one by 0.11 eV. No thicker slab of a metal was tested. No shift of a surface species from a free molecule was checked against measurements, and such a one also has the error of the face's vacuum level. The lines are for this coverage, and include the field of the species in the other cells. In three PBEsol tests outside metals, a quarter of the coverage moved a line by 0.14 to 0.37 eV, or 14 to 27% of the species' change to the vacuum level. A line also depends on its structure: bonds 0.02 Å shorter moved one molecule's Hf 4f by 0.22 eV.", "substrate": {"about": "Its own lines are of a hole in a supercell of 64 atoms of the bulk crystal, at the slab's calculated lattice. The scales' crystals have lattices of their own, so even a pure metal's line can differ a little from the one that sets its scale.", "binding_energy_eV": {"Rh 3d5/2": {"r²SCAN": 307.22, "RPBE": 307.22, "PBEsol": 307.22}}, "clean_face's_work_function_eV": {"r²SCAN": 5.14, "RPBE": 4.97, "PBEsol": 5.29}, "work_function_with_the_species_in_r²SCAN_eV": 5.4}, "lines": [{"line": "O 1s", "atom": "O1", "which_is": "O in Hhfac, bonded to C, and to Rh of the surface", "atoms_like_it_with_itself": 1, "bond_lengths_ang": {"C": [1.37], "surface Rh": [2.05]}, "hydrogen_bonds": ["accepted from O, 1.65 Å from the H"], "height_over_the_clean_face's_outermost_heavy_atom_ang": 2.0, "binding_energy_eV": {"r²SCAN": 530.37, "RPBE": 530.41, "PBEsol": 530.58}, "shifts": [{"from": "free Hhfac's O bonded to C", "eV": {"RPBE": -3.32, "PBEsol": -3.08}, "initial-state_part_in_r²SCAN_eV": -0.25, "final-state_part_in_r²SCAN_eV": -3.15}], "in_r²SCAN": {"bader_charge_without_and_with_the_hole_e": [-1.06, -0.7], "species'_gain_of_bader_electrons_with_the_hole": 0.73, "correction_for_the_hole's_images_already_included_eV": -0.01}}, {"line": "C 1s", "atom": "C2", "which_is": "C in Hhfac, bonded to O and 2 C, and to Rh of the surface", "atoms_like_it_with_itself": 1, "bond_lengths_ang": {"O": [1.37], "C": [1.47, 1.52], "surface Rh": [2.12]}, "height_over_the_clean_face's_outermost_heavy_atom_ang": 2.0, "binding_energy_eV": {"r²SCAN": 285.34, "RPBE": 285.36, "PBEsol": 285.48}, "shifts": [{"from": "free Hhfac's C bonded to O and 2 C (the one at 294.47 eV in r²SCAN, 1.23, 1.43 and 1.54 Å from its heavy neighbours)", "eV": {"r²SCAN": -3.99, "RPBE": -3.78, "PBEsol": -3.59}, "initial-state_part_in_r²SCAN_eV": -0.78, "final-state_part_in_r²SCAN_eV": -3.21}], "in_r²SCAN": {"bader_charge_without_and_with_the_hole_e": [0.6, -0.44], "species'_gain_of_bader_electrons_with_the_hole": 0.88, "correction_for_the_hole's_images_already_included_eV": -0.01}}, {"line": "C 1s", "atom": "C3", "which_is": "C in Hhfac, bonded to O and 2 C, and to Rh of the surface", "atoms_like_it_with_itself": 1, "bond_lengths_ang": {"O": [1.4], "C": [1.44, 1.51], "surface Rh": [2.08]}, "height_over_the_clean_face's_outermost_heavy_atom_ang": 2.2, "binding_energy_eV": {"r²SCAN": 285.94, "RPBE": 285.91, "PBEsol": 286.02}, "shifts": [{"from": "free Hhfac's C bonded to O and 2 C (the one at 294.33 eV in r²SCAN, 1.31, 1.36 and 1.52 Å from its heavy neighbours)", "eV": {"r²SCAN": -3.25, "RPBE": -3.13, "PBEsol": -2.95}, "initial-state_part_in_r²SCAN_eV": -0.31, "final-state_part_in_r²SCAN_eV": -2.94}], "in_r²SCAN": {"bader_charge_without_and_with_the_hole_e": [0.49, -0.52], "species'_gain_of_bader_electrons_with_the_hole": 0.85, "correction_for_the_hole's_images_already_included_eV": -0.01}}, {"line": "F 1s", "atom": "F4", "which_is": "F in Hhfac, bonded to C", "atoms_like_it_with_itself": 6, "bond_lengths_ang": {"C": [1.34]}, "height_over_the_clean_face's_outermost_heavy_atom_ang": 2.9, "binding_energy_eV": {"r²SCAN": 686.98, "RPBE": 686.9, "PBEsol": 686.86}, "shifts": [{"from": "free Hhfac's F bonded to C (the mean of 6 such atoms, at 694.49 eV in r²SCAN, which lie from 694.41 to 694.63)", "eV": {"r²SCAN": -2.38, "RPBE": -2.38, "PBEsol": -2.29}, "initial-state_part_in_r²SCAN_eV": -0.31, "final-state_part_in_r²SCAN_eV": -2.07}], "in_r²SCAN": {"bader_charge_without_and_with_the_hole_e": [-0.67, 0.04], "species'_gain_of_bader_electrons_with_the_hole": 0.49, "range_of_the_like_atoms'_initial-state_shifts_from_this_one_eV": [-0.2, 0.48], "correction_for_the_hole's_images_already_included_eV": -0.09}}, {"line": "O 1s", "atom": "O5", "which_is": "O in Hhfac, bonded to H and C, and to Rh of the surface", "atoms_like_it_with_itself": 1, "bond_lengths_ang": {"H": [1.0], "C": [1.4], "surface Rh": [2.36]}, "hydrogen_bonds": ["donated to O, 1.65 Å from the H"], "height_over_the_clean_face's_outermost_heavy_atom_ang": 2.3, "binding_energy_eV": {"r²SCAN": 532.31, "RPBE": 532.29, "PBEsol": 532.33}, "shifts": [{"from": "free Hhfac's O bonded to H and C", "eV": {"r²SCAN": -2.98, "RPBE": -2.96, "PBEsol": -2.78}, "initial-state_part_in_r²SCAN_eV": -0.11, "final-state_part_in_r²SCAN_eV": -2.87}], "in_r²SCAN": {"bader_charge_without_and_with_the_hole_e": [-1.17, -0.77], "species'_gain_of_bader_electrons_with_the_hole": 0.67, "correction_for_the_hole's_images_already_included_eV": -0.01}}, {"line": "C 1s", "atom": "C6", "which_is": "C in Hhfac, bonded to H and 2 C, and to Rh of the surface", "atoms_like_it_with_itself": 1, "bond_lengths_ang": {"H": [1.09], "C": [1.44, 1.47], "surface Rh": [2.17]}, "height_over_the_clean_face's_outermost_heavy_atom_ang": 2.1, "binding_energy_eV": {"r²SCAN": 284.35, "RPBE": 284.37, "PBEsol": 284.46}, "shifts": [{"from": "free Hhfac's C bonded to H and 2 C", "eV": {"r²SCAN": -2.3, "RPBE": -2.24, "PBEsol": -2.06}, "initial-state_part_in_r²SCAN_eV": 0.72, "final-state_part_in_r²SCAN_eV": -3.02}], "in_r²SCAN": {"bader_charge_without_and_with_the_hole_e": [-0.11, -1.14], "species'_gain_of_bader_electrons_with_the_hole": 0.85, "correction_for_the_hole's_images_already_included_eV": -0.01}}, {"line": "C 1s", "atom": "C7", "which_is": "C in Hhfac, bonded to 3 F and C", "atoms_like_it_with_itself": 1, "bond_lengths_ang": {"F": [1.34, 1.35, 1.35], "C": [1.52]}, "height_over_the_clean_face's_outermost_heavy_atom_ang": 3.1, "binding_energy_eV": {"r²SCAN": 291.09, "RPBE": 290.86, "PBEsol": 290.87}, "shifts": [{"from": "free Hhfac's C bonded to 3 F and C (the one at 298.76 eV in r²SCAN, 1.32, 1.34, 1.35 and 1.54 Å from its heavy neighbours)", "eV": {"r²SCAN": -2.53, "RPBE": -2.5, "PBEsol": -2.39}, "initial-state_part_in_r²SCAN_eV": -0.29, "final-state_part_in_r²SCAN_eV": -2.24}], "in_r²SCAN": {"bader_charge_without_and_with_the_hole_e": [1.83, 0.84], "species'_gain_of_bader_electrons_with_the_hole": 0.66, "correction_for_the_hole's_images_already_included_eV": -0.07}}, {"line": "C 1s", "atom": "C8", "which_is": "C in Hhfac, bonded to 3 F and C", "atoms_like_it_with_itself": 1, "bond_lengths_ang": {"F": [1.34, 1.34, 1.35], "C": [1.51]}, "height_over_the_clean_face's_outermost_heavy_atom_ang": 3.0, "binding_energy_eV": {"r²SCAN": 291.6, "RPBE": 291.32, "PBEsol": 291.32}, "shifts": [{"from": "free Hhfac's C bonded to 3 F and C (the one at 299.11 eV in r²SCAN, 1.34, 1.34, 1.34 and 1.52 Å from its heavy neighbours)", "eV": {"r²SCAN": -2.38, "RPBE": -2.39, "PBEsol": -2.28}, "initial-state_part_in_r²SCAN_eV": -0.1, "final-state_part_in_r²SCAN_eV": -2.28}], "in_r²SCAN": {"bader_charge_without_and_with_the_hole_e": [1.82, 0.82], "species'_gain_of_bader_electrons_with_the_hole": 0.64, "correction_for_the_hole's_images_already_included_eV": -0.06}}, {"line": "Rh 3d5/2", "atom": "Rh9", "which_is": "surface Rh bonded to 9 Rh, and to 2 C of the species", "atoms_like_it_with_itself": 1, "bond_lengths_ang": {"Rh": "2.64 to 2.85", "species C": [2.08, 2.17]}, "height_over_the_clean_face's_outermost_heavy_atom_ang": 0.2, "binding_energy_eV": {"r²SCAN": 307.3, "RPBE": 307.27, "PBEsol": 307.24}, "shifts": [{"from": "the substrate's own line", "eV": {"r²SCAN": 0.08, "RPBE": 0.05, "PBEsol": 0.02}, "initial-state_part_in_r²SCAN_eV": -0.24, "final-state_part_in_r²SCAN_eV": 0.32}], "in_r²SCAN": {"bader_charge_without_and_with_the_hole_e": [0.06, -0.06], "correction_for_the_hole's_images_already_included_eV": 0.0}}, {"line": "Rh 3d5/2", "atom": "Rh10", "which_is": "surface Rh bonded to 9 Rh, and to O of the species", "atoms_like_it_with_itself": 2, "bond_lengths_ang": {"Rh": "2.66 to 2.74", "species O": [2.36]}, "height_over_the_clean_face's_outermost_heavy_atom_ang": 0.1, "binding_energy_eV": {"r²SCAN": 306.84, "RPBE": 306.82, "PBEsol": 306.84}, "shifts": [{"from": "the substrate's own line", "eV": {"r²SCAN": -0.38, "RPBE": -0.4, "PBEsol": -0.38}, "initial-state_part_in_r²SCAN_eV": -0.42, "final-state_part_in_r²SCAN_eV": 0.04}], "in_r²SCAN": {"bader_charge_without_and_with_the_hole_e": [0.09, -0.03], "range_of_the_like_atoms'_initial-state_shifts_from_this_one_eV": [0.0, 0.24], "correction_for_the_hole's_images_already_included_eV": 0.0}}, {"line": "Rh 3d5/2", "atom": "Rh11", "which_is": "surface Rh bonded to 9 Rh, and to C of the species", "atoms_like_it_with_itself": 1, "bond_lengths_ang": {"Rh": "2.66 to 2.77", "species C": [2.12]}, "height_over_the_clean_face's_outermost_heavy_atom_ang": 0.1, "binding_energy_eV": {"r²SCAN": 306.97, "RPBE": 306.95, "PBEsol": 306.94}, "shifts": [{"from": "the substrate's own line", "eV": {"r²SCAN": -0.25, "RPBE": -0.27, "PBEsol": -0.28}, "initial-state_part_in_r²SCAN_eV": -0.5, "final-state_part_in_r²SCAN_eV": 0.25}], "in_r²SCAN": {"bader_charge_without_and_with_the_hole_e": [0.04, -0.08], "correction_for_the_hole's_images_already_included_eV": 0.0}}], "agreement_of_the_functionals": {"shifts_whose_sign_they_agree_on": 10, "shifts_whose_sign_they_disagree_on": 0, "other_shifts_within_0.1_eV_of_zero_in_one_or_more": 1, "their_mean_span": "0.17 eV, or 8% of the shifts' mean size"}, "clean_face's_top_atoms'_binding_energies_in_r²SCAN_eV": ["Rh bonded to 9 Rh, 0.0 Å deep: 306.79", "Rh bonded to 12 Rh, 2.2 Å deep: 307.41"], "structure": {"about": "In Å, with z along the outward normal. The atoms with lines are numbered, and the rest of the species and the slab's nearest atoms follow.", "cell_ang": [[10.714, 0.0, 0.0], [-5.357, 9.279, 0.0], [0.0, 0.0, 21.0]], "atoms": ["O1 0.00 0.00 0.00", "C2 -0.27 -1.34 0.06", "C3 2.27 -1.66 0.18", "F4 -2.46 -0.95 0.89", "O5 2.53 -0.29 0.30", "C6 0.93 -2.19 0.14", "C7 -1.33 -1.64 1.11", "C8 3.29 -2.42 1.00", "Rh9 1.87 -2.12 -1.81", "Rh10 3.15 0.25 -1.91", "Rh11 -0.86 -2.02 -1.85", "F 3.17 -3.75 0.86", "F 3.16 -2.14 2.30", "F 4.56 -2.09 0.66", "F -0.89 -1.29 2.33", "F -1.64 -2.95 1.15", "H 0.79 -3.20 0.54", "H 1.62 0.12 0.33", "Rh 0.41 0.31 -1.98", "Rh 3.16 -4.42 -2.00", "Rh 4.55 -2.08 -2.00", "Rh 4.46 1.01 -4.10", "Rh -3.53 -2.07 -2.00", "Rh 1.80 1.00 -4.11", "Rh 5.83 0.26 -1.99", "Rh 4.49 2.58 -1.99", "Rh 0.47 -4.41 -2.00", "Rh 3.14 -1.31 -4.12", "Rh 1.82 2.60 -1.99", "Rh -2.20 -4.37 -1.99", "Rh -2.25 0.28 -2.00", "Rh -2.18 -1.30 -4.13", "Rh 0.48 -1.31 -4.13", "Rh 1.81 -3.61 -4.13", "Rh -0.86 -3.60 -4.14", "Rh 4.47 -6.68 -2.00"]}, "run_times": ["the ground state of a slab in VASP, in PBEsol and then RPBE and then r²SCAN (79 atoms): 1,157 s on 16 vCPUs (AMD EPYC).", "a core hole of a slab in VASP, in PBEsol and then RPBE and then r²SCAN, 11 runs (79 atoms): 2,077 to 3,250 s each on 16 vCPUs (AMD EPYC, Intel Xeon)."]}